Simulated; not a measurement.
{"formula": "ZnCr2O4", "space_group": "Fd-3m", "property": "the band gap in the modified Becke–Johnson potential, a semilocal stand-in for a hybrid", "method": {"name": "the mBJ potential, starting from the crystal as relaxed in r²SCAN+U (U = 1 eV on Cr)", "program": "VASP 6.6.1", "run_in": "mBJ", "in_general": "Tran and Blaha's potential (2009) is made for gaps. It is self-consistent on the ground state's structure and magnetic order, without spin–orbit coupling. In our tests against measured gaps, it erred by 0.2 eV without bias for 29 common s–p semiconductors, where r²SCAN was 0.55 too low. mBJ averaged 0.7 too low for wide-gap insulators, 0.4 for empty d shells and 1.3 for copper(I). Open d shells can be far off. VASP gives the potential and its levels, and our own scripts find the band edges.", "caveats": ["The authors of mBJ fitted its two parameters to the measured band gaps of 23 solids, and this crystal may have been among them."]}, "values": {"band_gap_in_mBJ_in_eV": 4.07, "excess_of_the_least_direct_gap_over_the_band_gap_in_mBJ_in_eV": 0}, "structure": {"origin_choice": 2, "cell": {"a": 8.33}, "sites": [["Zn", "8a", 0.125, 0.125, 0.125], ["Cr", "16d", 0.5, 0.5, 0.5], ["O", "32e", 0.2611, 0.2611, 0.2611]], "relaxed_in": "r²SCAN+U (U = 1 eV on Cr)", "starting_structure": "a measured one from the Crystallography Open Database"}, "notes_on_the_results": {"notes": ["Band gap in mBJ, by VASP, on the structure and in the magnetic order that r²SCAN+U gave: 4.07 eV, direct. That is in the zone of the magnetic cell, which is twice as large as the crystal's primitive cell and folds its bands.", "The potential's strength c, which follows from the cell's mean of |∇ρ|/ρ, is 1.43. Becke and Johnson's own potential has c = 1.", "Band gap in r²SCAN+U itself, by our DFT code in the ground state: 3.09 eV, direct.", "Moments within atomic spheres in mBJ: Cr 2.41 μB (r²SCAN+U has 2.43)."]}, "run_times": {"this_calculation": ["VASP, mBJ ground state and band-edge search, including its r²SCAN start (28 atoms, 36 k-points, spin-polarised): 41 min on 16 vCPUs (AMD EPYC)."]}}